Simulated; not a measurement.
{"formula": "Cs3GaGe2O7", "space_group": "C2/c", "property": "electric field gradients and quadrupole couplings", "method": {"name": "r²SCAN", "program": "dft", "known_error": "In our tests on 74 crystals, 83 quadrupole couplings of various elements lay typically 10% from the measured ones, and within 25% four times in five, though small ones can be far off."}, "notes": ["The gradients are for atoms at rest. Vzz is the tensor's principal value of largest size. A coupling is the size of eQVzz/h, for the isotope's tabulated quadrupole moment Q (Stone, IAEA, INDC(NDS)-0833, 2021). A site's number counts its element's sites in the structure's order.", "The remaining notes are on the crystal's structure and ground state.", "The gap in r²SCAN is typically 20 to 30% too narrow, by our tests."], "values": {"sites": {"Cs1": {"Vzz_1e21_V_per_m2": 5.04, "asymmetry": 0.69, "isotope": "133Cs", "quadrupole_coupling_size_MHz": 0.418, "highest_NQR_line_MHz": 0.085}, "Cs2": {"Vzz_1e21_V_per_m2": -5.9, "asymmetry": 0.54, "isotope": "133Cs", "quadrupole_coupling_size_MHz": 0.489, "highest_NQR_line_MHz": 0.102}, "Ga": {"Vzz_1e21_V_per_m2": -0.47, "asymmetry": 0.13, "Vzz_axis": "at 33° to its shortest bond (to O)", "isotope": "69Ga", "quadrupole_coupling_size_MHz": 1.95, "highest_NQR_line_MHz": 0.978}, "Ge": {"Vzz_1e21_V_per_m2": -9.2, "asymmetry": 0.49, "isotope": "73Ge", "quadrupole_coupling_size_MHz": 43.6, "highest_NQR_line_MHz": 7.12}, "O1": {"Vzz_1e21_V_per_m2": 10.6, "asymmetry": 0.63, "isotope": "17O", "quadrupole_coupling_size_MHz": 6.59, "highest_NQR_line_MHz": 1.85}, "O2": {"Vzz_1e21_V_per_m2": 9.03, "asymmetry": 0.64, "isotope": "17O", "quadrupole_coupling_size_MHz": 5.59, "highest_NQR_line_MHz": 1.57}, "O3": {"Vzz_1e21_V_per_m2": 9.84, "asymmetry": 0.06, "isotope": "17O", "quadrupole_coupling_size_MHz": 6.09, "highest_NQR_line_MHz": 1.83}, "O4": {"Vzz_1e21_V_per_m2": 9.12, "asymmetry": 0.78, "isotope": "17O", "quadrupole_coupling_size_MHz": 5.64, "highest_NQR_line_MHz": 1.55}}}, "structure": {"cell": {"a": 9.712, "b": 17.292, "c": 7.687, "beta": 126.59}, "sites": [["Cs", "4e", 0, 0.0119, 0.25], ["Cs", "8f", 0.212, 0.1954, 0.7309], ["Ga", "4e", 0, 0.4411, 0.25], ["Ge", "8f", 0.1646, 0.4005, 0.7409], ["O", "4e", 0, 0.6416, 0.25], ["O", "8f", 0.1086, 0.3745, 0.4833], ["O", "8f", 0.1402, 0.1364, 0.0553], ["O", "8f", 0.1646, 0.4974, 0.2596]], "relaxed_in": "r²SCAN", "starting_structure": "a guess, made by putting other elements into another crystal's structure, and relaxing or resizing it with learned potentials"}, "ground_state": {"method": "r²SCAN", "program": "dft", "energy_above_hull_meV_per_atom": 0, "magnetic_order": "none"}, "notes_on_the_results": {"notes": ["By Löwdin's projections, Ga's p orbital along the axis of Vzz holds 0.44 electrons, and the two across it 0.42 each on average. These counts move charge from anions to cations, so they compare only between sites with like neighbours, and to about 0.03 electron. In our tests an imbalance of under 0.2 electron followed the gradient poorly."]}, "run_times": {"this_property": ["r²SCAN single point with electric field gradients (26 atoms, 72 k-points): 13 s on 16 vCPUs (Intel Xeon).", "r²SCAN single point (26 atoms, 72 k-points): 24 s on 16 vCPUs (Intel Xeon).", "Together these used 9.9 vCPU-minutes."]}}